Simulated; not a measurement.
{"formula": "Na3TaSe3S", "space_group": "R3m", "property": "spin–orbit splittings at the band edges", "method": {"name": "r²SCAN with spin–orbit coupling", "program": "dft", "known_error": "In our tests on 11 semiconductors with no atom heavier than tellurium, r²SCAN's split-off energies were typically 5% under the measured ones (in Carrier and Wei, arXiv:cond-mat/0403409), while its gaps are usually too narrow, and its spin splittings have had only one test against measurement (Sakano et al., arXiv:1205.3005)."}, "notes": ["The bands, and so the gap, were made self-consistent with spin–orbit coupling, with no atom moved.", "Coordinates of k are in the reciprocal axes of the conventional cell.", "The remaining notes are on the crystal's structure and ground state.", "The gap in r²SCAN+rVV10 is typically 20 to 30% too narrow, by our tests."], "structure": {"cell": {"a": 9.745, "c": 12.502}, "sites": [["Na", "9b", 0.1649, 0.8351, 0], ["Ta", "3a", 0, 0, 0.1671], ["Se", "9b", 0.1349, 0.8651, 0.23], ["S", "3a", 0, 0, 0.9855]], "relaxed_in": "r²SCAN+rVV10", "starting_structure": "a calculated one from the Open Quantum Materials Database"}, "values": {"r²SCAN_gap_without_the_coupling_eV": 3.12, "r²SCAN_gap_with_the_coupling_eV": 3.06, "valence_top_at": "near k = (0, 0.04, 1.46)", "conduction_bottom_at": "near k = (0, 0, 0.06)", "valence_spin_splitting_meV": 5, "valence_spin_splitting_coefficient_α_eV_Å": 0.08, "conduction_spin_splitting_meV": 7, "conduction_spin_splitting_coefficient_α_eV_Å": 0.11}, "ground_state": {"method": "r²SCAN+rVV10", "program": "dft", "energy_above_hull_meV_per_atom": 103, "magnetic_order": "none"}, "notes_on_the_results": {"notes": ["Without the coupling, the valence edge at the zone-boundary point k = (0, 0, 1.5) has three levels within 147 meV. With it, the second pair of levels there lies 157 meV lower than the first, and the third 248 meV lower. The closest fit to one threefold level has a split-off energy of 131 meV. That doesn't count as a value, since the fit misses one of the levels by 19 meV.", "Without the coupling, the conduction edge isn't a threefold level that lies clear of the other bands, so it gets no split-off energy.", "Spins at the valence edge: the band's two branches lie 4.9 meV apart. The edge lies 0.037 Å⁻¹ from the zone-boundary point k = (0, 0, 1.5), where time reversal makes them meet, and 1.0 meV higher than the band there. Near that point they part by 2αk, with a linear coefficient α of 0.08 eV Å across [0 0 1] and next to nothing along it. The spins circle round the point at right angles to k, in Rashba's pattern. Their component along any one axis makes up at most 50% of their squared length, with each direction of k weighted by its splitting squared. Rashba's pattern makes up 100% of the spins' squared length, with the same weights.", "Spins at the conduction edge: the band's two branches lie 7.0 meV apart. The edge lies 0.031 Å⁻¹ from Γ, where time reversal makes them meet, and 1.7 meV lower than the band there. Near Γ they part by 2αk, with a linear coefficient α of 0.11 eV Å along [0 0 1] and next to nothing across it. The two branches carry next to no spin."]}, "run_times": {"this_property": ["r²SCAN single point, 2 runs (8 atoms): 5 s (32 k-points) and 9 s (112 k-points) on 4 vCPUs (AMD EPYC).", "r²SCAN single point with band energies, 2 runs (8 atoms, 32 k-points): 16 s (bands at 18 k-points) and 18 s (bands at 43 k-points) on 4 vCPUs (AMD EPYC).", "r²SCAN+SOC single point with band energies (8 atoms, 32 k-points, with a search for the band edges over many further k-points): 43 s on 16 vCPUs (Intel Xeon).", "Together these used 15 vCPU-minutes."]}}